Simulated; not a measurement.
{"formula": "CuGaI3Cl", "space_group": "P1", "property": "refractive index and optical absorption", "method": {"name": "r²SCAN+rVV10 by independent particles, moved to HSE06's gap, without excitons, local fields, phonons or spin–orbit coupling", "program": "dft", "known_error": "In our tests on 54 crystals with direct gaps over 1.2 eV, it missed the refractive index measured below the gap by 3% on average, while Abbe numbers were about a quarter too high, and absorption near the edge was often only half the measured."}, "notes": ["If p, d or f levels of I form a band edge, spin–orbit coupling mixes them, which can brighten a weak or forbidden transition, though not one that parity forbids, and can shrink the spread between polarisations.", "The onsets share the error of HSE06's gap. In our tests on 80 compounds of Cu or Ag, HSE06 missed the measured gap by 0.35 eV on average, and was usually too narrow.", "Coordinates of k are in the reciprocal axes of the conventional cell.", "The remaining notes are on the crystal's structure and ground state.", "r²SCAN binds monovalent Cu in halides too weakly against divalent Cu and the metal, by 0.3 to 0.5 eV for each Cu atom in our tests against measurement. So it makes the real CuCl, CuBr and CuI unstable, and halides with less Cu too stable.", "r²SCAN+rVV10 puts Cu's and Ag's filled d levels too high, so such a compound's gap is typically 1 to 2 eV too narrow, and can close."], "caution": "Some of these results are doubtful; see the notes after them.", "structure": {"cell": {"a": 5.875, "b": 6.075, "c": 6.917, "alpha": 64.12, "beta": 65.94, "gamma": 89.56}, "sites": [["Cu", "1a", 0, 0, 0], ["Ga", "1a", 0.7654, 0.2469, 0.5137], ["I", "1a", 0.1458, 0.1389, 0.2426], ["I", "1a", 0.3926, 0.8694, 0.7634], ["I", "1a", 0.6235, 0.6208, 0.2643], ["Cl", "1a", 0.8738, 0.3303, 0.753]], "relaxed_in": "r²SCAN+rVV10", "starting_structure": "a calculated one from the Open Quantum Materials Database"}, "values": {"refractive_index_at_long_wavelengths": 2.09, "electronic_permittivity": 4.37, "refractive_index_at_589_nm": 2.19, "refractive_index_at_589_nm_by_polarisation": {"at 27° from c": 2.11, "at 38° from b": 2.21, "at 62° from a": 2.24}, "birefringence_at_long_wavelengths": 0.098, "birefringence_at_589_nm": 0.125, "abbe_number": 14, "onset_of_direct_absorption_at_1_per_μm_eV": 3.19, "onset_above_band_gap_eV": 0.04, "onset_of_direct_absorption_at_10_per_μm_eV": 3.42, "direct_absorption_at_589_nm_per_μm": 0, "efficiency_of_an_ideal_solar_cell_0.5_μm_thick_by_direct_absorption_percent": 2.8}, "ground_state": {"method": "r²SCAN+rVV10", "program": "dft", "energy_above_hull_meV_per_atom": 14, "magnetic_order": "none"}, "notes_on_the_results": {"notes": ["Every transition is moved up by 0.97 eV, which makes the least direct gap 3.15 eV, as in HSE06. That is also its band gap.", "The transition across r²SCAN+rVV10's least direct gap, at the zone-boundary point k = (0.5, 0.5, 0.5), is weak: its Kane energy 2|p|²/m is 0.12 eV, as a mean over polarisations. The first transition at that point whose mean Kane energy is 1 eV or more lies 2.26 eV higher.", "Some polarisation reaches 1 per μm at 3.18 eV, and at 3.27 eV all of them do, a spread of 0.09 eV. The first polarisation lies at 41° from c and the last nearly perpendicular to the bc plane, 80° apart.", "Up to 10 eV, the mean ε₂, smoothed by 0.1 eV, has peaks of 2.8 at 3.7 eV, 4.4 at 6.3 eV and 6.9 at 8.3 eV.", "Sunlight (AM1.5G) offers 1.2 mA/cm² above the band gap of 3.15 eV, of which a film 500 nm thick on a mirror, with no reflection at its front, absorbs 1.1. With only the radiative loss of a perfect absorber with that gap, a film's efficiency would be 2.8%.", "Spin–orbit coupling, which is left out, narrows the least direct gap by 0.17 eV, and may move the onsets by as much."]}, "run_times": {"this_property": ["HSE06 single point (6 atoms, 4×4×4 k-mesh): 31 s on 16 vCPUs (Intel Xeon).", "r²SCAN+rVV10 single point with independent-particle optics (6 atoms, 100 k-points, 80 bands, k·p interpolation between the k-points): 3.4 min on 4 vCPUs (Intel Xeon).", "r²SCAN+rVV10 single point with independent-particle optics (6 atoms, 100 k-points, 1 k-point for the optics, 13 empty bands): 98 s on 4 vCPUs (Intel Xeon).", "Together these used 28 vCPU-minutes."]}}